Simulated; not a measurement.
{"formula": "ZrRhP", "space_group": "P2_1/m", "property": "electric field gradients and quadrupole couplings", "method": {"name": "r²SCAN", "program": "dft", "known_error": "In our tests on 74 crystals, 83 quadrupole couplings of various elements lay typically 10% from the measured ones, and within 25% four times in five, though small ones can be far off."}, "notes": ["The gradients are for atoms at rest. Vzz is the tensor's principal value of largest size. A coupling is the size of eQVzz/h, for the isotope's tabulated quadrupole moment Q (Stone, IAEA, INDC(NDS)-0833, 2021). A site's number counts its element's sites in the structure's order."], "caution": "Some of these results are doubtful; see the notes after them.", "values": {"sites": {"Zr1": {"Vzz_1e21_V_per_m2": -4.51, "asymmetry": 0.1, "Vzz_axis": "at 21° to its shortest bond (to P)", "isotope": "91Zr", "quadrupole_coupling_size_MHz": 19.2, "highest_NQR_line_MHz": 5.74}, "Zr2": {"Vzz_1e21_V_per_m2": -1.87, "asymmetry": 0.12, "Vzz_axis": "at 13° to its shortest bond (to P)", "isotope": "91Zr", "quadrupole_coupling_size_MHz": 7.96, "highest_NQR_line_MHz": 2.38}, "Zr3": {"Vzz_1e21_V_per_m2": -3.41, "asymmetry": 0.43, "Vzz_axis": "along a (towards a neighbouring P)", "isotope": "91Zr", "quadrupole_coupling_size_MHz": 14.5, "highest_NQR_line_MHz": 4.21}, "Rh1": {"Vzz_1e21_V_per_m2": 2.39, "asymmetry": 0.34}, "Rh2": {"Vzz_1e21_V_per_m2": -2.42, "asymmetry": 0.16}, "Rh3": {"Vzz_1e21_V_per_m2": 2.51, "asymmetry": 0.07}, "P1": {"Vzz_1e21_V_per_m2": 3.1, "asymmetry": 0.97}, "P2": {"Vzz_1e21_V_per_m2": -2.03, "asymmetry": 0.19}, "P3": {"Vzz_1e21_V_per_m2": 3.14, "asymmetry": 0.01}}}, "structure": {"cell": {"a": 6.481, "b": 3.823, "c": 11.131, "beta": 90.36}, "sites": [["Zr", "2e", 0.029, 0.25, 0.2095], ["Zr", "2e", 0.5297, 0.25, 0.1201], ["Zr", "2e", 0.6555, 0.25, 0.4212], ["Rh", "2e", 0.0099, 0.25, 0.5919], ["Rh", "2e", 0.1463, 0.25, 0.9581], ["Rh", "2e", 0.6303, 0.25, 0.7066], ["P", "2e", 0.2388, 0.25, 0.4171], ["P", "2e", 0.266, 0.25, 0.75], ["P", "2e", 0.7589, 0.25, 0.9176]], "relaxed_in": "r²SCAN", "starting_structure": "a calculated one from the Alexandria database"}, "ground_state": {"method": "r²SCAN", "program": "dft", "energy_above_hull_meV_per_atom": 19, "magnetic_order": "none"}, "notes_on_the_results": {"notes": ["At Rh1, Rh2, Rh3, P1, P2 and P3, a coarser mesh of k-points may change the gradient by up to a quarter, or by 0.04 × 10²¹ V/m² where it is small.", "Where the asymmetry is near 1, Vzz's sign and axis say little.", "The remaining notes are on the crystal's structure and ground state.", "The crystal lies 19 meV per atom above another structure of this formula, one from the Materials Project in space group Pnma."]}, "run_times": {"this_property": ["r²SCAN single point with electric field gradients, 2 runs (18 atoms): 24 s (672 k-points) and 31 s (336 k-points) on 16 vCPUs."]}}